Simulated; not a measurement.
{"film": "amorphous In–Ga–Zn oxide (In:Ga:Zn = 1:1:2)", "defect": "one added H", "method": "Plane-wave PAW DFT in VASP 6.6.1, with the potentials In_d, Ga_d_GW, Zn, O and H, at 450 eV, in a periodic amorphous cell of about 72 metal atoms, made self-consistent at the one k-point (¼, ¼, ¼). Each run begins with a rough one in PBEsol, which in a charged cell gives a BRMIX warning, as it starts from neutral atoms. Every run is a single point at a structure that r²SCAN relaxed in our DFT code, in a cell that a learned potential had quenched. A defect's structure is a minimum from a search about one site. It needn't be the lowest there, nor its charge the stable one. The cell has one defect for about 100 O, and a uniform background cancels any charge. Its O are matched to the perfect film's by the least movement, which also names any vacant site, and a distance from the defect is from the nearest of that site and its H. The O K edge is the absorption of X-rays by one O's 1s electron, in the dipole approximation, as the mean of three polarisations. The cell is made self-consistent, without spin, with a whole 1s electron or half of one taken from that O and from the cell, in the meta-GGA r²SCAN or LAK. With that density held, the empty levels are found at four special k-points. A line's energy is its level, plus the cost in total energy of the whole hole in the same functional, plus one constant for each method, which puts crystalline ZnO's highest peak at 537.6 eV, the median of seven published spectra, which span 1.1 eV. Lines are Gaussians, 1 eV wide at half height, and there are no vibrations or excitations of a second electron. Everything is for 528 to 548 eV. The edge is where the cross-section first reaches 0.25 Mb, the mean energy is weighted by it, and a peak is a maximum that stands out by 3% of the highest. An initial-state shift is the depth of r²SCAN's 1s level with no hole, less the mean in the perfect cell. For that, the levels of the half of the atoms that lie furthest from the defect are aligned with the perfect cell's. The O is the hydroxyl's, or at a vacancy the one within 4 Å whose level the vacancy changes most, up or down. It's compared with the O at the same site of the perfect film. A film's spectrum would be the mean over all its O. The initial-state shifts aren't corrected for the charged defect's periodic images or background. In, Ga and Zn count as bonded to O within 2.65, 2.35 and 2.5 Å, and to H within 2.45, 2.2 and 2.25, and H to O within 1.3.", "film's_making": "The film is modelled by 8 cubic, periodic and stoichiometric cells of 162 atoms, with no surface and no hydrogen of their own. A learned potential cooled each from a melt, at 30 K/ps from 1,900 to 700 K, at no pressure. Most compositions were cooled more slowly, but those like this one then tend to crystallise. r²SCAN relaxed the cells to zero pressure, though a cube keeps a shear stress of about 1 GPa, and aged them: it put a vacancy (neutral, and +2) or a proton at each O, or a hydride beside each metal atom, relaxed, undid that and relaxed again, and kept any form that was over 0.04 eV lower with no O–O or metal–metal bond. A wider search can still find lower ones. A sputtered or ALD film isn't made so, and its structure may differ.", "known_errors": "At three sites in r²SCAN with a whole hole, a 3×3×3 mesh in place of the four k-points changed the cross-section by 1% on average, and moved the edge and peaks by at most 0.1 eV, though a faint peak can come or go. No larger cell was tried, and no second code has repeated a spectrum.", "lab_check": "Six measured peaks of crystalline β-Ga₂O₃, In₂O₃ and Mg(OH)₂ were compared with our nearest ones. On the scale that we had fixed beforehand, from the highest peaks of ZnO and MgO, r²SCAN's with a whole hole were 1.0 eV off on average, or 30% of the peaks' spacing, which misses our bar of 15%. That matched different peaks of MgO, so after seeing the spectra we set the scale here on ZnO alone. On it the miss is 0.5 eV (15%) with a whole hole in either functional, which is no fresh test. Half a hole does as well on the oxides, but gives no separate first peak in the hydroxide. The heights weren't checked, and we found no measured spectrum of a film like these or of a defect.", "series": "O K edges: added H atoms in amorphous In–Ga–Zn oxide (In:Ga:Zn = 1:1:2)", "cell": {"name": "cell 3, site 87", "atoms_with_no_defect": "In18 Ga18 Zn36 O90", "side_Å": 12.61, "film's_density_g/cm³": 5.67}, "charge": "+1", "hydrogen_is": "a hydroxyl", "atoms_within_4_Å_of_the_defect_or_described_below,_by_their_numbers_in_this_cell,_xyz_in_Å": "H 162: 0.00 0.00 0.00; O 142: -0.70 0.63 0.29; O 152: 1.77 -0.55 -0.42; Ga 29: -1.70 1.23 -1.28; O 123: -0.26 0.69 -2.43; Zn 66: 1.62 1.04 -1.70; Zn 67: -2.06 -0.10 1.57; Ga 32: 2.12 -0.77 1.40; In 8: 0.55 2.35 1.28; O 130: 1.70 0.85 2.13; O 134: 1.16 2.65 -0.71; Zn 38: -1.08 -1.07 -2.62; O 87: 1.13 -2.10 2.19; O 138: -2.77 -1.74 0.81; Ga 28: 2.29 -2.12 -1.27; O 160: -2.86 -0.08 -1.82; O 83: 0.83 -2.37 -2.37; O 157: -1.16 -0.23 3.28; O 159: -1.94 2.98 -0.98; O 74: -3.44 1.18 1.03; Zn 49: 0.61 0.59 3.74; O 117: -1.22 3.10 1.97", "O": "atom 142", "is": "a hydroxyl's O", "neighbours_(and_how_many_O_each_metal_has)": "Ga at 1.95 Å (4 O), Zn at 2.01 Å (4 O), In at 2.35 Å (5 O); H at 0.981 Å", "from_the_defect_Å": 0.98, "in_the_perfect_film": "Ga at 1.84 Å (4 O), Zn at 1.91 Å (4 O), In at 2.12 Å (5 O)", "moved_from_there_Å": 0.13, "initial-state_shift_in_r²SCAN_eV": 1.04, "of_which_the_change_from_the_perfect_film_eV": 1.8, "absorption_in_the_perfect_film": {"cross-section_in_Mb_at_every_0.5_eV_from_528_eV": {"r²SCAN, whole hole": "0.00 0.00 0.00 0.00 0.01 0.02 0.05 0.10 0.21 0.39 0.66 0.82 0.82 0.76 0.69 0.65 0.67 0.77 0.96 1.09 1.09 1.08 0.97 0.72 0.54 0.44 0.38 0.39 0.37 0.30 0.26 0.25 0.25 0.29 0.34 0.39 0.40 0.39 0.38 0.39 0.39", "r²SCAN, half a hole": "0.00 0.00 0.00 0.01 0.02 0.04 0.08 0.13 0.23 0.41 0.61 0.72 0.73 0.72 0.70 0.65 0.65 0.74 0.93 1.14 1.31 1.45 1.33 1.04 0.80 0.63 0.60 0.57 0.46 0.37 0.33 0.30 0.30 0.36 0.42 0.45 0.45 0.43 0.45 0.47 0.44", "LAK, whole hole": "0.00 0.00 0.00 0.00 0.01 0.02 0.05 0.11 0.21 0.39 0.66 0.82 0.84 0.75 0.64 0.61 0.64 0.76 0.93 1.02 1.02 1.04 0.96 0.71 0.53 0.43 0.38 0.39 0.36 0.30 0.26 0.25 0.25 0.28 0.33 0.38 0.39 0.38 0.37 0.38 0.38"}, "peaks_in_eV_(and_Mb)": {"r²SCAN, whole hole": "533.7 (0.83), 537.7 (1.10)", "r²SCAN, half a hole": "533.7 (0.74), 538.6 (1.45)", "LAK, whole hole": "533.8 (0.85), 538.5 (1.04)"}, "edge_eV": {"r²SCAN, whole hole": 532.15, "r²SCAN, half a hole": 532.06, "LAK, whole hole": 532.15}, "mean_energy_eV": {"r²SCAN, whole hole": 538.66, "r²SCAN, half a hole": 538.99, "LAK, whole hole": 538.64}}, "absorption_with_the_defect": {"cross-section_in_Mb_at_every_0.5_eV_from_528_eV": {"r²SCAN, whole hole": "0.00 0.00 0.00 0.00 0.00 0.00 0.00 0.00 0.00 0.00 0.02 0.05 0.14 0.30 0.63 1.02 1.19 1.13 0.95 0.89 1.05 1.34 1.54 1.36 1.17 1.11 0.92 0.68 0.51 0.41 0.37 0.33 0.31 0.30 0.29 0.27 0.25 0.24 0.27 0.32 0.33", "r²SCAN, half a hole": "0.00 0.00 0.00 0.00 0.00 0.00 0.00 0.00 0.00 0.01 0.03 0.07 0.13 0.25 0.47 0.66 0.74 0.78 0.74 0.72 0.77 0.97 1.29 1.54 1.78 1.83 1.54 1.18 0.87 0.68 0.60 0.54 0.46 0.41 0.38 0.34 0.30 0.31 0.37 0.40 0.36", "LAK, whole hole": "0.00 0.00 0.00 0.00 0.00 0.00 0.00 0.00 0.00 0.00 0.02 0.06 0.15 0.30 0.61 1.03 1.23 1.12 0.90 0.84 1.00 1.27 1.46 1.32 1.11 1.08 0.94 0.72 0.54 0.42 0.36 0.32 0.31 0.30 0.29 0.28 0.25 0.23 0.24 0.30 0.33"}, "peaks_in_eV_(and_Mb)": {"r²SCAN, whole hole": "536.1 (1.20), 539.0 (1.54)", "r²SCAN, half a hole": "536.5 (0.78), 540.3 (1.85)", "LAK, whole hole": "536.0 (1.23), 539.0 (1.46)"}, "edge_eV": {"r²SCAN, whole hole": 534.38, "r²SCAN, half a hole": 534.5, "LAK, whole hole": 534.36}, "mean_energy_eV": {"r²SCAN, whole hole": 539.5, "r²SCAN, half a hole": 540.32, "LAK, whole hole": 539.51}}, "change_from_the_perfect_film_eV": {"edge": {"r²SCAN, whole hole": 2.23, "r²SCAN, half a hole": 2.44, "LAK, whole hole": 2.22}, "mean energy": {"r²SCAN, whole hole": 0.84, "r²SCAN, half a hole": 1.33, "LAK, whole hole": 0.87}}, "run_times": ["r²SCAN ground state, with core levels and field gradients, in VASP, 2 runs (162 to 163 atoms): 491 to 554 s each on 16 vCPUs (Intel Xeon).", "r²SCAN single point with a core hole, and its absorption at that density, in VASP, 2 runs (162 to 163 atoms): 1,266 to 1,722 s each on 16 vCPUs (AMD EPYC, Intel Xeon).", "r²SCAN single point with half a core hole, and its absorption at that density, in VASP, 2 runs (162 to 163 atoms): 1,647 to 1,983 s each on 16 vCPUs (AMD EPYC).", "LAK single point with a core hole, and its absorption at that density, in VASP, 2 runs (162 to 163 atoms): 1,242 to 1,596 s each on 16 vCPUs (AMD EPYC, Intel Xeon).", "LAK ground state, with core levels and field gradients, in VASP, 2 runs (162 to 163 atoms): 739 to 1,077 s each on 16 vCPUs (AMD EPYC, Intel Xeon)."]}